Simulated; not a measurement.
{"series": "Sn on P's site in AlP, at each charge, as a scatterer of heat", "what_changes": "the charge", "about": "These values are gathered from the members' own records, and the series may have further members that aren't given here. A pair of members is compared in the methods that have both. The methods disagree on it if two put it in opposite orders, each by more than any stated margin, and it's otherwise too close to tell if one is within that margin. Signs are counted likewise. A percentage is null where the mean size is within the margin. Agreement between methods doesn't show that they're right.", "quantities": [{"quantity": "the thermal resistivity that 1e20 defects per cm³ add at 300 K, in m K/kW", "methods_and_checks": ["Each value is from VASP's force constants in that method, our T-matrix for one defect, and phono3py's Boltzmann equation, with our own sum over the three lowest branches. HSE06 and PBEsol take part of their force constants from r²SCAN, so the three aren't independent. Scattering by free carriers is left out, and for dopants that give them the measured added resistivity is typically four times r²SCAN's. For other impurities r²SCAN's is typically off by a factor of 1.6, either way. Both missed our pass mark of 1.5. Defects nearly always lower the conductivity, so the tally of signs says little here."], "members": [{"member": "a charge of +1", "note": "It's rough in r²SCAN, for a reason that its own record gives.", "r²SCAN": 24.0}, {"member": "a charge of −1", "r²SCAN": 13.3, "HSE06": 13.3, "PBEsol": 14.6}]}, {"quantity": "the fall in the conductivity, as a mean over directions, at 300 K with 1e20 defects per cm³, in per cent", "methods_and_checks": ["Each value is from VASP's force constants in that method, our T-matrix for one defect, and phono3py's Boltzmann equation, with our own sum over the three lowest branches. HSE06 and PBEsol take part of their force constants from r²SCAN, so the three aren't independent. Scattering by free carriers is left out, and for dopants that give them the measured added resistivity is typically four times r²SCAN's. For other impurities r²SCAN's is typically off by a factor of 1.6, either way. Both missed our pass mark of 1.5. Defects nearly always lower the conductivity, so the tally of signs says little here."], "members": [{"member": "a charge of +1", "note": "It's rough in r²SCAN, for a reason that its own record gives.", "r²SCAN": 72.0}, {"member": "a charge of −1", "r²SCAN": 58.8, "HSE06": 58.7, "PBEsol": 55.2}]}, {"quantity": "the guest's mean stiffness against being moved alone, as a change in per cent from that of the atom that it replaces", "methods_and_checks": ["Each value is from VASP's force constants in that method, our T-matrix for one defect, and phono3py's Boltzmann equation, with our own sum over the three lowest branches. HSE06 and PBEsol take part of their force constants from r²SCAN, so the three aren't independent. Scattering by free carriers is left out, and for dopants that give them the measured added resistivity is typically four times r²SCAN's. For other impurities r²SCAN's is typically off by a factor of 1.6, either way. Both missed our pass mark of 1.5."], "members": [{"member": "a charge of +1", "note": "It's rough in r²SCAN, for a reason that its own record gives.", "r²SCAN": -45.0}, {"member": "a charge of −1", "r²SCAN": 0.0, "HSE06": -1.0, "PBEsol": -2.0}]}]}